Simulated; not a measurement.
{"material": "amorphous Si₀.₉Ga₀.₁O₁.₆₇N₀.₁₉ on 4H-SiC", "family": "amorphous insulators on GaN and silicon carbide", "design": {"channel": "4H-SiC", "host": "Si", "guest": "Ga", "share": 0.1, "nitrogen": 0.1}, "what": "one periodic stack of amorphous Si₀.₉Ga₀.₁O₁.₆₇N₀.₁₉ and 4H-SiC(0001), with two interfaces", "formula": "Ga4C120H24N8O76Si155", "method": "Quenched from the melt with the learned potential PET-MAD, and partly relaxed in r²SCAN with the channel's inner planes held. The barriers use this stack's line-up, HSE06 edges for the channel, and dielectric-dependent PBE0 edges for the vibrating glass. The channel is two mirrored halves, whose backs are capped with hydrogen and face each other across a gap.", "check_against_measurements": {"summary": "Barriers for holes were compared with 18 photoemission values from three groups, mostly of simple oxides on GaN. A change of insulator within one group's values was 0.63 eV off, against 1.03 eV for predicting no change, but among the metal oxides alone it was hardly better than predicting no change. Barriers for electrons failed the same check (1.6 eV off, no better than no change), and oxynitrides, the interface's own dipole and the other properties are unchecked.", "properties": {"barrier for holes": {"bar": "missed, with an error in a change of 0.63 eV, where 0.5 was allowed and predicting no change gives 1.03", "least_change_taken_as_resolved": "0.65 eV"}}, "failed": {"barrier for electrons": "an error in a change of 1.63 eV, against a bar of 0.50 and 1.60 for predicting no change"}}, "known_limit": "Against 12 measured cases on GaN and SiC, ten of this method's conduction edges were within about 0.8 eV, as often high as low. MgO's was about 3 eV too low, and that of an oxide of Al and Ti 1.5 eV too high. So a change in the barrier for electrons between insulators was no better than predicting none.", "caveats": ["By our own rule, a cell is partly crystallised if its cations' strongest Bragg peak is over half a perfect crystal's. Glassy ones have 0.15 to 0.4 of it, and some lie between.", "The hybrid's gaps of these glasses can miss those of real films by about 2 eV either way. Silica's is 9.9 eV against a measured 8.9 (Afanas'ev and Stesmans, 2000), and MgO's barriers on GaN are 2.3 eV for holes and 0.1 for electrons, against a measured 1.2 and 2.8 (Supardan and colleagues, 2019)."], "against_photoemission": "This very pair wasn't compared. In the check's SiO₂ on 4H-SiC, the insulator's conduction edge over the channel's valence edge is 0.13 eV above one group's measured value, and the barrier for holes is 0.88 eV above one group's measured value. Nitrogen moves the valence edge, and this design may miss by another amount.", "quench_ps": 13.8, "partly_crystallised": false, "strongest_bragg_peak_of_the_cations": 0.2, "barriers_ev": {"electrons": 2.817, "holes": 2.218}, "r2scan_gap_at_one_k_point_ev": 1.684, "largest_force_left_ev_angstrom": 0.018, "structure_from_learned_potential": {"lattice_angstrom": [[9.228, 5.328, 0.0], [-9.228, 5.328, 0.0], [0.0, 0.0, 47.155]], "sites_fractional": [["Si", 0.9989, 0.4983, 0.5794], ["Si", 0.1696, 0.835, 0.5815], ["Si", 0.9928, 0.0022, 0.5828], ["Si", 0.1701, 0.3286, 0.5809], ["Si", 0.3267, 0.6596, 0.5799], ["Si", 0.3364, 0.1612, 0.5814], ["Si", 0.4979, 0.5057, 0.5827], ["Si", 0.6668, 0.8358, 0.5788], ["Si", 0.5003, 0.994, 0.5818], ["Si", 0.6661, 0.333, 0.5798], ["Si", 0.8333, 0.661, 0.5819], ["Si", 0.8329, 0.169, 0.5782], ["C", 0.1646, 0.6669, 0.5677], ["C", 0.3365, 0.9975, 0.5672], ["C", 0.1662, 0.1603, 0.5687], ["C", 0.332, 0.4969, 0.5671], ["C", 0.4963, 0.8284, 0.5674], ["C", 0.4981, 0.3359, 0.5694], ["C", 0.6683, 0.6669, 0.5689], ["C", 0.8327, 0.0013, 0.5663], ["C", 0.6628, 0.1638, 0.5676], ["C", 0.8326, 0.4982, 0.5661], ["C", 0.9986, 0.8344, 0.5705], ["C", 0.0044, 0.3336, 0.5674], ["Si", 0.1664, 0.6671, 0.5276], ["Si", 0.3342, 0.9995, 0.5276], ["Si", 0.1663, 0.165, 0.5281], ["Si", 0.3332, 0.4992, 0.5274], ["Si", 0.4989, 0.8327, 0.5274], ["Si", 0.4993, 0.3342, 0.5283], ["Si", 0.6669, 0.6661, 0.5281], ["Si", 0.8337, 0.0001, 0.5269], ["Si", 0.6652, 0.1658, 0.5275], ["Si", 0.8331, 0.5, 0.527], ["Si", 0.9997, 0.8339, 0.5287], ["Si", 0.0013, 0.3337, 0.5274], ["C", 0.1667, 0.5, 0.5145], ["C", 0.3333, 0.8333, 0.5145], ["C", 0.1667, 1.0, 0.5145], ["C", 0.3333, 0.3333, 0.5145], ["C", 0.5, 0.6667, 0.5145], ["C", 0.5, 0.1667, 0.5145], ["C", 0.6667, 0.5, 0.5145], ["C", 0.8333, 0.8333, 0.5145], ["C", 0.6667, 1.0, 0.5145], ["C", 0.8333, 0.3333, 0.5145], ["C", 0.0, 0.6667, 0.5145], ["C", 0.0, 0.1667, 0.5145], ["Si", 0.1667, 0.5, 0.4744], ["Si", 0.3333, 0.8333, 0.4744], ["Si", 0.1667, 1.0, 0.4744], ["Si", 0.3333, 0.3333, 0.4744], ["Si", 0.5, 0.6667, 0.4744], ["Si", 0.5, 0.1667, 0.4744], ["Si", 0.6667, 0.5, 0.4744], ["Si", 0.8333, 0.8333, 0.4744], ["Si", 0.6667, 1.0, 0.4744], ["Si", 0.8333, 0.3333, 0.4744], ["Si", 0.0, 0.6667, 0.4744], ["Si", 0.0, 0.1667, 0.4744], ["C", 0.1667, 0.6667, 0.461], ["C", 0.3333, 0.0, 0.461], ["C", 0.1667, 0.1667, 0.461], ["C", 0.3333, 0.5, 0.461], ["C", 0.5, 0.8333, 0.461], ["C", 0.5, 0.3333, 0.461], ["C", 0.6667, 0.6667, 0.461], ["C", 0.8333, 0.0, 0.461], ["C", 0.6667, 0.1667, 0.461], ["C", 0.8333, 0.5, 0.461], ["C", 0.0, 0.8333, 0.461], ["C", 0.0, 0.3333, 0.461], ["Si", 0.1667, 0.6667, 0.421], ["Si", 0.3333, 0.0, 0.421], ["Si", 0.1667, 0.1667, 0.421], ["Si", 0.3333, 0.5, 0.421], ["Si", 0.5, 0.8333, 0.421], ["Si", 0.5, 0.3333, 0.421], ["Si", 0.6667, 0.6667, 0.421], ["Si", 0.8333, 0.0, 0.421], ["Si", 0.6667, 0.1667, 0.421], ["Si", 0.8333, 0.5, 0.421], ["Si", 0.0, 0.8333, 0.421], ["Si", 0.0, 0.3333, 0.421], ["C", 1.0, 0.5, 0.4077], ["C", 0.1667, 0.8333, 0.4077], ["C", 0.0, 0.0, 0.4077], ["C", 0.1667, 0.3333, 0.4077], ["C", 0.3333, 0.6667, 0.4077], ["C", 0.3333, 0.1667, 0.4077], ["C", 0.5, 0.5, 0.4077], ["C", 0.6667, 0.8333, 0.4077], ["C", 0.5, 1.0, 0.4077], ["C", 0.6667, 0.3333, 0.4077], ["C", 0.8333, 0.6667, 0.4077], ["C", 0.8333, 0.1667, 0.4077], ["Si", 1.0, 0.5, 0.3676], ["Si", 0.1667, 0.8333, 0.3676], ["Si", 0.0, 0.0, 0.3676], ["Si", 0.1667, 0.3333, 0.3676], ["Si", 0.3333, 0.6667, 0.3676], ["Si", 0.3333, 0.1667, 0.3676], ["Si", 0.5, 0.5, 0.3676], ["Si", 0.6667, 0.8333, 0.3676], ["Si", 0.5, 1.0, 0.3676], ["Si", 0.6667, 0.3333, 0.3676], ["Si", 0.8333, 0.6667, 0.3676], ["Si", 0.8333, 0.1667, 0.3676], ["C", 0.1667, 0.6667, 0.3542], ["C", 0.3333, 0.0, 0.3542], ["C", 0.1667, 0.1667, 0.3542], ["C", 0.3333, 0.5, 0.3542], ["C", 0.5, 0.8333, 0.3542], ["C", 0.5, 0.3333, 0.3542], ["C", 0.6667, 0.6667, 0.3542], ["C", 0.8333, 0.0, 0.3542], ["C", 0.6667, 0.1667, 0.3542], ["C", 0.8333, 0.5, 0.3542], ["C", 0.0, 0.8333, 0.3542], ["C", 0.0, 0.3333, 0.3542], ["H", 0.1667, 0.6667, 0.3315], ["H", 0.3333, 0.0, 0.3315], ["H", 0.1667, 0.1667, 0.3315], ["H", 0.3333, 0.5, 0.3315], ["H", 0.5, 0.8333, 0.3315], ["H", 0.5, 0.3333, 0.3315], ["H", 0.6667, 0.6667, 0.3315], ["H", 0.8333, 0.0, 0.3315], ["H", 0.6667, 0.1667, 0.3315], ["H", 0.8333, 0.5, 0.3315], ["H", 0.0, 0.8333, 0.3315], ["H", 0.0, 0.3333, 0.3315], ["Si", 0.0039, 0.5091, 0.0027], ["Si", 0.1649, 0.8356, 0.9993], ["Si", 0.002, 0.0054, 0.0017], ["Si", 0.1678, 0.3403, 0.0012], ["Si", 0.3388, 0.6736, 0.0007], ["Si", 0.3305, 0.1666, 0.0012], ["Si", 0.4974, 0.5019, 1.0], ["Si", 0.6716, 0.8364, 0.997], ["Si", 0.5075, 0.0087, 0.9989], ["Si", 0.6708, 0.3435, 0.9975], ["Si", 0.8355, 0.6795, 0.9992], ["Si", 0.8373, 0.1773, 0.0001], ["C", 0.1707, 0.6739, 0.0134], ["C", 0.3355, 0.0006, 0.0126], ["C", 0.1675, 0.1736, 0.0143], ["C", 0.3337, 0.5049, 0.0139], ["C", 0.5071, 0.8406, 0.0119], ["C", 0.5006, 0.3352, 0.0123], ["C", 0.6652, 0.6704, 0.0129], ["C", 0.8336, 0.0058, 0.0119], ["C", 0.6704, 0.176, 0.0124], ["C", 0.8357, 0.509, 0.0125], ["C", 0.003, 0.8396, 0.0144], ["C", 0.0018, 0.3405, 0.0146], ["Si", 0.1674, 0.6684, 0.0537], ["Si", 0.3337, 0.9996, 0.0531], ["Si", 0.1669, 0.1679, 0.0539], ["Si", 0.3336, 0.5008, 0.0537], ["Si", 0.502, 0.8348, 0.0528], ["Si", 0.5005, 0.3336, 0.0529], ["Si", 0.6663, 0.6676, 0.053], ["Si", 0.8325, 0.0004, 0.0529], ["Si", 0.6671, 0.1686, 0.0529], ["Si", 0.8331, 0.5014, 0.0531], ["Si", 0.0005, 0.834, 0.0537], ["Si", 0.0, 0.3343, 0.0542], ["C", 0.1667, 0.5, 0.0666], ["C", 0.3333, 0.8333, 0.0666], ["C", 0.1667, 1.0, 0.0666], ["C", 0.3333, 0.3333, 0.0666], ["C", 0.5, 0.6667, 0.0666], ["C", 0.5, 0.1667, 0.0666], ["C", 0.6667, 0.5, 0.0666], ["C", 0.8333, 0.8333, 0.0666], ["C", 0.6667, 1.0, 0.0666], ["C", 0.8333, 0.3333, 0.0666], ["C", 0.0, 0.6667, 0.0666], ["C", 0.0, 0.1667, 0.0666], ["Si", 0.1667, 0.5, 0.1068], ["Si", 0.3333, 0.8333, 0.1068], ["Si", 0.1667, 1.0, 0.1068], ["Si", 0.3333, 0.3333, 0.1068], ["Si", 0.5, 0.6667, 0.1068], ["Si", 0.5, 0.1667, 0.1068], ["Si", 0.6667, 0.5, 0.1068], ["Si", 0.8333, 0.8333, 0.1068], ["Si", 0.6667, 1.0, 0.1068], ["Si", 0.8333, 0.3333, 0.1068], ["Si", 0.0, 0.6667, 0.1068], ["Si", 0.0, 0.1667, 0.1068], ["C", 0.1667, 0.6667, 0.1202], ["C", 0.3333, 0.0, 0.1202], ["C", 0.1667, 0.1667, 0.1202], ["C", 0.3333, 0.5, 0.1202], ["C", 0.5, 0.8333, 0.1202], ["C", 0.5, 0.3333, 0.1202], ["C", 0.6667, 0.6667, 0.1202], ["C", 0.8333, 0.0, 0.1202], ["C", 0.6667, 0.1667, 0.1202], ["C", 0.8333, 0.5, 0.1202], ["C", 0.0, 0.8333, 0.1202], ["C", 0.0, 0.3333, 0.1202], ["Si", 0.1667, 0.6667, 0.1602], ["Si", 0.3333, 0.0, 0.1602], ["Si", 0.1667, 0.1667, 0.1602], ["Si", 0.3333, 0.5, 0.1602], ["Si", 0.5, 0.8333, 0.1602], ["Si", 0.5, 0.3333, 0.1602], ["Si", 0.6667, 0.6667, 0.1602], ["Si", 0.8333, 0.0, 0.1602], ["Si", 0.6667, 0.1667, 0.1602], ["Si", 0.8333, 0.5, 0.1602], ["Si", 0.0, 0.8333, 0.1602], ["Si", 0.0, 0.3333, 0.1602], ["C", 1.0, 0.5, 0.1734], ["C", 0.1667, 0.8333, 0.1734], ["C", 0.0, 0.0, 0.1734], ["C", 0.1667, 0.3333, 0.1734], ["C", 0.3333, 0.6667, 0.1734], ["C", 0.3333, 0.1667, 0.1734], ["C", 0.5, 0.5, 0.1734], ["C", 0.6667, 0.8333, 0.1734], ["C", 0.5, 1.0, 0.1734], ["C", 0.6667, 0.3333, 0.1734], ["C", 0.8333, 0.6667, 0.1734], ["C", 0.8333, 0.1667, 0.1734], ["Si", 1.0, 0.5, 0.2136], ["Si", 0.1667, 0.8333, 0.2136], ["Si", 0.0, 0.0, 0.2136], ["Si", 0.1667, 0.3333, 0.2136], ["Si", 0.3333, 0.6667, 0.2136], ["Si", 0.3333, 0.1667, 0.2136], ["Si", 0.5, 0.5, 0.2136], ["Si", 0.6667, 0.8333, 0.2136], ["Si", 0.5, 1.0, 0.2136], ["Si", 0.6667, 0.3333, 0.2136], ["Si", 0.8333, 0.6667, 0.2136], ["Si", 0.8333, 0.1667, 0.2136], ["C", 0.1667, 0.6667, 0.227], ["C", 0.3333, 0.0, 0.227], ["C", 0.1667, 0.1667, 0.227], ["C", 0.3333, 0.5, 0.227], ["C", 0.5, 0.8333, 0.227], ["C", 0.5, 0.3333, 0.227], ["C", 0.6667, 0.6667, 0.227], ["C", 0.8333, 0.0, 0.227], ["C", 0.6667, 0.1667, 0.227], ["C", 0.8333, 0.5, 0.227], ["C", 0.0, 0.8333, 0.227], ["C", 0.0, 0.3333, 0.227], ["H", 0.1667, 0.6667, 0.2496], ["H", 0.3333, 0.0, 0.2496], ["H", 0.1667, 0.1667, 0.2496], ["H", 0.3333, 0.5, 0.2496], ["H", 0.5, 0.8333, 0.2496], ["H", 0.5, 0.3333, 0.2496], ["H", 0.6667, 0.6667, 0.2496], ["H", 0.8333, 0.0, 0.2496], ["H", 0.6667, 0.1667, 0.2496], ["H", 0.8333, 0.5, 0.2496], ["H", 0.0, 0.8333, 0.2496], ["H", 0.0, 0.3333, 0.2496], ["O", 0.6349, 0.1593, 0.6849], ["N", 0.6532, 0.6063, 0.9222], ["O", 0.5937, 0.4404, 0.743], ["O", 0.2934, 0.4608, 0.6589], ["Si", 0.4186, 0.1436, 0.8505], ["O", 0.5568, 0.7478, 0.8756], ["Si", 0.1802, 0.2932, 0.6497], ["Si", 0.0295, 0.6909, 0.7498], ["O", 0.3453, 0.5418, 0.8391], ["O", 0.013, 0.0018, 0.9671], ["O", 0.7123, 0.0585, 0.8616], ["O", 0.8325, 0.1737, 0.6126], ["O", 0.932, 0.5968, 0.9221], ["O", 0.9393, 0.1488, 0.8939], ["Si", 0.978, 0.3141, 0.8883], ["O", 0.3477, 0.1596, 0.8792], ["Si", 0.3394, 0.9916, 0.6308], ["Si", 0.0059, 0.8466, 0.7978], ["O", 0.6857, 0.3474, 0.6141], ["O", 0.1402, 0.6575, 0.7675], ["O", 0.3145, 0.1589, 0.8277], ["O", 0.0069, 0.2243, 0.6566], ["O", 0.3389, 0.8014, 0.8056], ["Si", 0.7739, 0.3728, 0.8485], ["Si", 0.0721, 0.6689, 0.9415], ["O", 0.8371, 0.7467, 0.8068], ["O", 0.622, 0.1136, 0.9069], ["Si", 0.678, 0.894, 0.858], ["Ga", 0.6692, 0.3435, 0.6805], ["Si", 0.9453, 0.0025, 0.8869], ["O", 0.0882, 0.067, 0.8654], ["O", 0.7751, 0.5692, 0.6995], ["O", 0.2125, 0.1745, 0.6635], ["Si", 0.5824, 0.8979, 0.6366], ["O", 0.6862, 0.2813, 0.7678], ["O", 0.4729, 0.4897, 0.9662], ["Si", 0.0404, 0.967, 0.7358], ["O", 0.1984, 0.6714, 0.9225], ["O", 0.6689, 0.8598, 0.6131], ["Si", 0.7305, 0.2053, 0.793], ["Si", 0.171, 0.6831, 0.8014], ["O", 0.8634, 0.214, 0.9654], ["N", 0.5768, 0.8306, 0.8274], ["O", 0.8677, 0.5592, 0.7575], ["O", 0.5343, 0.0267, 0.9647], ["O", 0.6031, 0.5912, 0.8385], ["O", 0.8147, 0.539, 0.8437], ["O", 0.0236, 0.513, 0.9659], ["Si", 0.1747, 0.4337, 0.8363], ["O", 0.5791, 0.062, 0.8017], ["O", 0.6865, 0.8356, 0.9617], ["N", 0.6007, 0.2558, 0.8578], ["O", 0.3108, 0.6356, 0.6142], ["Si", 0.5057, 0.6639, 0.8445], ["O", 0.4702, 0.8514, 0.9225], ["Ga", 0.7572, 0.5252, 0.941], ["O", 0.8761, 0.8936, 0.9156], ["Si", 0.7051, 0.827, 0.7226], ["Si", 0.7048, 0.4405, 0.7664], ["N", 0.1455, 0.8319, 0.9614], ["O", 0.489, 0.5339, 0.6173], ["O", 0.1429, 0.2754, 0.8253], ["Si", 0.4827, 0.9209, 0.8217], ["O", 0.2941, 0.1336, 0.9676], ["O", 0.1964, 0.8544, 0.6159], ["O", 0.858, 0.3478, 0.875], ["Si", 0.178, 0.0179, 0.677], ["O", 0.8072, 0.3172, 0.8191], ["O", 0.9817, 0.4945, 0.6138], ["O", 0.7267, 0.9, 0.7527], ["O", 0.8549, 0.1782, 0.7816], ["N", 0.038, 0.851, 0.7615], ["N", 0.4388, 0.9897, 0.8523], ["O", 0.1487, 0.3472, 0.9662], ["O", 0.5259, 0.3826, 0.6895], ["O", 0.1596, 0.0628, 0.9208], ["O", 0.3138, 0.0008, 0.6641], ["O", 0.9652, 0.0218, 0.6175], ["Si", 0.1473, 0.128, 0.8333], ["O", 0.8524, 0.163, 0.7138], ["Si", 0.8351, 0.4832, 0.6273], ["O", 0.8333, 0.6306, 0.6164], ["O", 0.1229, 0.5271, 0.8168], ["Si", 0.5977, 0.1044, 0.8724], ["Si", 0.7336, 0.5931, 0.8217], ["O", 0.0407, 0.1054, 0.7476], ["Si", 0.8927, 0.1039, 0.6352], ["N", 0.8363, 0.6975, 0.964], ["Ga", 0.9406, 0.7377, 0.6935], ["Si", 0.333, 0.1633, 0.9123], ["Si", 0.6145, 0.5142, 0.7123], ["Si", 0.3522, 0.6907, 0.9323], ["O", 0.1841, 0.3145, 0.615], ["O", 0.88, 0.8615, 0.7155], ["O", 0.0824, 0.7621, 0.8124], ["Si", 0.7671, 0.7712, 0.9398], ["O", 0.83, 0.9025, 0.8625], ["O", 0.3767, 0.563, 0.9208], ["O", 0.1673, 0.0169, 0.7114], ["O", 0.0134, 0.377, 0.9203], ["O", 0.029, 0.8755, 0.6665], ["O", 0.3533, 0.1382, 0.6155], ["O", 0.681, 0.3597, 0.963], ["Ga", 0.8676, 0.0973, 0.7502], ["Si", 0.7201, 0.0762, 0.6932], ["O", 0.4914, 0.7451, 0.6536], ["O", 0.0552, 0.0057, 0.8098], ["Si", 0.1499, 0.9976, 0.9527], ["O", 0.3814, 0.0532, 0.9256], ["N", 0.4899, 0.9747, 0.6203], ["Si", 0.4789, 0.4984, 0.9315], ["O", 0.6598, 0.4738, 0.7968], ["O", 0.41, 0.3311, 0.9211], ["O", 0.7386, 0.0177, 0.6558], ["O", 0.0613, 0.7095, 0.7163], ["O", 0.5966, 0.6564, 0.7157], ["Si", 0.0097, 0.3508, 0.9531], ["O", 0.8313, 0.448, 0.6598], ["Si", 0.3966, 0.5893, 0.6369], ["O", 0.116, 0.406, 0.8685], ["O", 0.6405, 0.9062, 0.7018], ["O", 0.3414, 0.679, 0.9666], ["Si", 0.5054, 0.0126, 0.9309]]}, "structure_after_r2scan": {"lattice_angstrom": [[9.228, 5.328, 0.0], [-9.228, 5.328, 0.0], [0.0, 0.0, 47.155]], "sites_fractional": [["Si", 0.9982, 0.4972, 0.5798], ["Si", 0.1684, 0.8328, 0.5814], ["Si", 0.9918, 0.9995, 0.5827], ["Si", 0.1692, 0.3256, 0.5813], ["Si", 0.3254, 0.6562, 0.5804], ["Si", 0.3356, 0.1588, 0.5818], ["Si", 0.4972, 0.5031, 0.5827], ["Si", 0.6655, 0.8332, 0.5789], ["Si", 0.4995, 0.9916, 0.5821], ["Si", 0.6663, 0.332, 0.5805], ["Si", 0.8322, 0.6606, 0.5815], ["Si", 0.8321, 0.167, 0.5787], ["C", 0.1643, 0.6649, 0.5678], ["C", 0.3358, 0.9958, 0.5672], ["C", 0.1658, 0.1583, 0.5688], ["C", 0.3308, 0.4942, 0.5672], ["C", 0.4949, 0.8259, 0.5676], ["C", 0.4979, 0.3336, 0.5697], ["C", 0.6671, 0.6652, 0.5687], ["C", 0.8313, 0.9994, 0.5663], ["C", 0.6624, 0.1628, 0.568], ["C", 0.8319, 0.4969, 0.5661], ["C", 0.998, 0.8329, 0.5702], ["C", 0.0036, 0.332, 0.5679], ["Si", 0.1663, 0.6666, 0.5277], ["Si", 0.3342, 0.9992, 0.5277], ["Si", 0.1664, 0.1645, 0.5282], ["Si", 0.3329, 0.4986, 0.5276], ["Si", 0.4985, 0.8322, 0.5276], ["Si", 0.4993, 0.3338, 0.5285], ["Si", 0.6666, 0.6658, 0.528], ["Si", 0.8336, 0.9999, 0.5271], ["Si", 0.665, 0.1655, 0.5277], ["Si", 0.833, 0.4996, 0.5272], ["Si", 0.9997, 0.8337, 0.5286], ["Si", 0.0014, 0.3335, 0.5277], ["C", 0.1667, 0.5, 0.5145], ["C", 0.3333, 0.8333, 0.5145], ["C", 0.1667, 1.0, 0.5145], ["C", 0.3333, 0.3333, 0.5145], ["C", 0.5, 0.6667, 0.5145], ["C", 0.5, 0.1667, 0.5145], ["C", 0.6667, 0.5, 0.5145], ["C", 0.8333, 0.8333, 0.5145], ["C", 0.6667, 1.0, 0.5145], ["C", 0.8333, 0.3333, 0.5145], ["C", 0.0, 0.6667, 0.5145], ["C", 0.0, 0.1667, 0.5145], ["Si", 0.1667, 0.5, 0.4744], ["Si", 0.3333, 0.8333, 0.4744], ["Si", 0.1667, 1.0, 0.4744], ["Si", 0.3333, 0.3333, 0.4744], ["Si", 0.5, 0.6667, 0.4744], ["Si", 0.5, 0.1667, 0.4744], ["Si", 0.6667, 0.5, 0.4744], ["Si", 0.8333, 0.8333, 0.4744], ["Si", 0.6667, 1.0, 0.4744], ["Si", 0.8333, 0.3333, 0.4744], ["Si", 0.0, 0.6667, 0.4744], ["Si", 0.0, 0.1667, 0.4744], ["C", 0.1667, 0.6667, 0.461], ["C", 0.3333, 0.0, 0.461], ["C", 0.1667, 0.1667, 0.461], ["C", 0.3333, 0.5, 0.461], ["C", 0.5, 0.8333, 0.461], ["C", 0.5, 0.3333, 0.461], ["C", 0.6667, 0.6667, 0.461], ["C", 0.8333, 0.0, 0.461], ["C", 0.6667, 0.1667, 0.461], ["C", 0.8333, 0.5, 0.461], ["C", 0.0, 0.8333, 0.461], ["C", 0.0, 0.3333, 0.461], ["Si", 0.1667, 0.6667, 0.421], ["Si", 0.3333, 0.0, 0.421], ["Si", 0.1667, 0.1667, 0.421], ["Si", 0.3333, 0.5, 0.421], ["Si", 0.5, 0.8333, 0.421], ["Si", 0.5, 0.3333, 0.421], ["Si", 0.6667, 0.6667, 0.421], ["Si", 0.8333, 0.0, 0.421], ["Si", 0.6667, 0.1667, 0.421], ["Si", 0.8333, 0.5, 0.421], ["Si", 0.0, 0.8333, 0.421], ["Si", 0.0, 0.3333, 0.421], ["C", 1.0, 0.5, 0.4077], ["C", 0.1667, 0.8333, 0.4077], ["C", 0.0, 0.0, 0.4077], ["C", 0.1667, 0.3333, 0.4077], ["C", 0.3333, 0.6667, 0.4077], ["C", 0.3333, 0.1667, 0.4077], ["C", 0.5, 0.5, 0.4077], ["C", 0.6667, 0.8333, 0.4077], ["C", 0.5, 1.0, 0.4077], ["C", 0.6667, 0.3333, 0.4077], ["C", 0.8333, 0.6667, 0.4077], ["C", 0.8333, 0.1667, 0.4077], ["Si", 1.0, 0.5, 0.3676], ["Si", 0.1667, 0.8333, 0.3676], ["Si", 0.0, 0.0, 0.3676], ["Si", 0.1667, 0.3333, 0.3676], ["Si", 0.3333, 0.6667, 0.3676], ["Si", 0.3333, 0.1667, 0.3676], ["Si", 0.5, 0.5, 0.3676], ["Si", 0.6667, 0.8333, 0.3676], ["Si", 0.5, 1.0, 0.3676], ["Si", 0.6667, 0.3333, 0.3676], ["Si", 0.8333, 0.6667, 0.3676], ["Si", 0.8333, 0.1667, 0.3676], ["C", 0.1667, 0.6667, 0.3542], ["C", 0.3333, 0.0, 0.3542], ["C", 0.1667, 0.1667, 0.3542], ["C", 0.3333, 0.5, 0.3542], ["C", 0.5, 0.8333, 0.3542], ["C", 0.5, 0.3333, 0.3542], ["C", 0.6667, 0.6667, 0.3542], ["C", 0.8333, 0.0, 0.3542], ["C", 0.6667, 0.1667, 0.3542], ["C", 0.8333, 0.5, 0.3542], ["C", 0.0, 0.8333, 0.3542], ["C", 0.0, 0.3333, 0.3542], ["H", 0.1667, 0.6667, 0.3315], ["H", 0.3333, 0.0, 0.3315], ["H", 0.1667, 0.1667, 0.3315], ["H", 0.3333, 0.5, 0.3315], ["H", 0.5, 0.8333, 0.3315], ["H", 0.5, 0.3333, 0.3315], ["H", 0.6667, 0.6667, 0.3315], ["H", 0.8333, 0.0, 0.3315], ["H", 0.6667, 0.1667, 0.3315], ["H", 0.8333, 0.5, 0.3315], ["H", 0.0, 0.8333, 0.3315], ["H", 0.0, 0.3333, 0.3315], ["Si", 0.0024, 0.5051, 0.0027], ["Si", 0.1634, 0.8324, 0.9994], ["Si", 0.0012, 0.0027, 0.0017], ["Si", 0.1667, 0.3373, 0.0014], ["Si", 0.3372, 0.6705, 0.0008], ["Si", 0.3295, 0.1636, 0.0011], ["Si", 0.4956, 0.4987, 0.0002], ["Si", 0.6702, 0.8331, 0.9973], ["Si", 0.5061, 0.0054, 0.9991], ["Si", 0.6693, 0.34, 0.9978], ["Si", 0.8339, 0.6752, 0.9995], ["Si", 0.8357, 0.1737, 0.0004], ["C", 0.1692, 0.6705, 0.0134], ["C", 0.3348, 0.9981, 0.0128], ["C", 0.1669, 0.1712, 0.0143], ["C", 0.3327, 0.5026, 0.014], ["C", 0.5054, 0.8377, 0.012], ["C", 0.4992, 0.3325, 0.0124], ["C", 0.6638, 0.6671, 0.0131], ["C", 0.8329, 0.003, 0.0121], ["C", 0.6689, 0.1727, 0.0126], ["C", 0.835, 0.5058, 0.0127], ["C", 0.0016, 0.8369, 0.0145], ["C", 0.0007, 0.3376, 0.0147], ["Si", 0.1671, 0.668, 0.0536], ["Si", 0.3335, 0.9989, 0.053], ["Si", 0.1668, 0.1677, 0.0538], ["Si", 0.3333, 0.5004, 0.0536], ["Si", 0.5018, 0.8342, 0.0527], ["Si", 0.5001, 0.3329, 0.0529], ["Si", 0.6659, 0.667, 0.0529], ["Si", 0.8324, 0.9999, 0.0529], ["Si", 0.6669, 0.168, 0.0529], ["Si", 0.8331, 0.5009, 0.053], ["Si", 0.0003, 0.8336, 0.0537], ["Si", 0.9999, 0.3339, 0.0541], ["C", 0.1667, 0.5, 0.0666], ["C", 0.3333, 0.8333, 0.0666], ["C", 0.1667, 1.0, 0.0666], ["C", 0.3333, 0.3333, 0.0666], ["C", 0.5, 0.6667, 0.0666], ["C", 0.5, 0.1667, 0.0666], ["C", 0.6667, 0.5, 0.0666], ["C", 0.8333, 0.8333, 0.0666], ["C", 0.6667, 1.0, 0.0666], ["C", 0.8333, 0.3333, 0.0666], ["C", 0.0, 0.6667, 0.0666], ["C", 0.0, 0.1667, 0.0666], ["Si", 0.1667, 0.5, 0.1068], ["Si", 0.3333, 0.8333, 0.1068], ["Si", 0.1667, 1.0, 0.1068], ["Si", 0.3333, 0.3333, 0.1068], ["Si", 0.5, 0.6667, 0.1068], ["Si", 0.5, 0.1667, 0.1068], ["Si", 0.6667, 0.5, 0.1068], ["Si", 0.8333, 0.8333, 0.1068], ["Si", 0.6667, 1.0, 0.1068], ["Si", 0.8333, 0.3333, 0.1068], ["Si", 0.0, 0.6667, 0.1068], ["Si", 0.0, 0.1667, 0.1068], ["C", 0.1667, 0.6667, 0.1202], ["C", 0.3333, 0.0, 0.1202], ["C", 0.1667, 0.1667, 0.1202], ["C", 0.3333, 0.5, 0.1202], ["C", 0.5, 0.8333, 0.1202], ["C", 0.5, 0.3333, 0.1202], ["C", 0.6667, 0.6667, 0.1202], ["C", 0.8333, 0.0, 0.1202], ["C", 0.6667, 0.1667, 0.1202], ["C", 0.8333, 0.5, 0.1202], ["C", 0.0, 0.8333, 0.1202], ["C", 0.0, 0.3333, 0.1202], ["Si", 0.1667, 0.6667, 0.1602], ["Si", 0.3333, 0.0, 0.1602], ["Si", 0.1667, 0.1667, 0.1602], ["Si", 0.3333, 0.5, 0.1602], ["Si", 0.5, 0.8333, 0.1602], ["Si", 0.5, 0.3333, 0.1602], ["Si", 0.6667, 0.6667, 0.1602], ["Si", 0.8333, 0.0, 0.1602], ["Si", 0.6667, 0.1667, 0.1602], ["Si", 0.8333, 0.5, 0.1602], ["Si", 0.0, 0.8333, 0.1602], ["Si", 0.0, 0.3333, 0.1602], ["C", 1.0, 0.5, 0.1734], ["C", 0.1667, 0.8333, 0.1734], ["C", 0.0, 0.0, 0.1734], ["C", 0.1667, 0.3333, 0.1734], ["C", 0.3333, 0.6667, 0.1734], ["C", 0.3333, 0.1667, 0.1734], ["C", 0.5, 0.5, 0.1734], ["C", 0.6667, 0.8333, 0.1734], ["C", 0.5, 1.0, 0.1734], ["C", 0.6667, 0.3333, 0.1734], ["C", 0.8333, 0.6667, 0.1734], ["C", 0.8333, 0.1667, 0.1734], ["Si", 1.0, 0.5, 0.2136], ["Si", 0.1667, 0.8333, 0.2136], ["Si", 0.0, 0.0, 0.2136], ["Si", 0.1667, 0.3333, 0.2136], ["Si", 0.3333, 0.6667, 0.2136], ["Si", 0.3333, 0.1667, 0.2136], ["Si", 0.5, 0.5, 0.2136], ["Si", 0.6667, 0.8333, 0.2136], ["Si", 0.5, 1.0, 0.2136], ["Si", 0.6667, 0.3333, 0.2136], ["Si", 0.8333, 0.6667, 0.2136], ["Si", 0.8333, 0.1667, 0.2136], ["C", 0.1667, 0.6667, 0.227], ["C", 0.3333, 0.0, 0.227], ["C", 0.1667, 0.1667, 0.227], ["C", 0.3333, 0.5, 0.227], ["C", 0.5, 0.8333, 0.227], ["C", 0.5, 0.3333, 0.227], ["C", 0.6667, 0.6667, 0.227], ["C", 0.8333, 0.0, 0.227], ["C", 0.6667, 0.1667, 0.227], ["C", 0.8333, 0.5, 0.227], ["C", 0.0, 0.8333, 0.227], ["C", 0.0, 0.3333, 0.227], ["H", 0.1667, 0.6667, 0.2496], ["H", 0.3333, 0.0, 0.2496], ["H", 0.1667, 0.1667, 0.2496], ["H", 0.3333, 0.5, 0.2496], ["H", 0.5, 0.8333, 0.2496], ["H", 0.5, 0.3333, 0.2496], ["H", 0.6667, 0.6667, 0.2496], ["H", 0.8333, 0.0, 0.2496], ["H", 0.6667, 0.1667, 0.2496], ["H", 0.8333, 0.5, 0.2496], ["H", 0.0, 0.8333, 0.2496], ["H", 0.0, 0.3333, 0.2496], ["O", 0.6533, 0.1641, 0.685], ["N", 0.6491, 0.5993, 0.9232], ["O", 0.5771, 0.4252, 0.7458], ["O", 0.293, 0.4484, 0.6591], ["Si", 0.4131, 0.125, 0.851], ["O", 0.5465, 0.7275, 0.8764], ["Si", 0.177, 0.2805, 0.65], ["Si", 0.0157, 0.6602, 0.7508], ["O", 0.3414, 0.5154, 0.8387], ["O", 0.0127, 0.9984, 0.9672], ["O", 0.7061, 0.0374, 0.8623], ["O", 0.8305, 0.1687, 0.6131], ["O", 0.928, 0.588, 0.9222], ["O", 0.9384, 0.1326, 0.8938], ["Si", 0.9759, 0.2974, 0.8884], ["O", 0.3464, 0.1566, 0.8789], ["Si", 0.337, 0.9858, 0.6309], ["Si", 0.9953, 0.8211, 0.7981], ["O", 0.6884, 0.3487, 0.6149], ["O", 0.1287, 0.6296, 0.7685], ["O", 0.3067, 0.1331, 0.8276], ["O", 0.004, 0.2181, 0.6565], ["O", 0.3274, 0.7783, 0.807], ["Si", 0.7687, 0.3525, 0.8484], ["Si", 0.0685, 0.6629, 0.9414], ["O", 0.8267, 0.7232, 0.8072], ["O", 0.6234, 0.1025, 0.9072], ["Si", 0.6693, 0.8725, 0.8587], ["Ga", 0.6812, 0.348, 0.683], ["Si", 0.9403, 0.984, 0.8869], ["O", 0.0816, 0.0401, 0.8654], ["O", 0.7662, 0.5389, 0.705], ["O", 0.1968, 0.1526, 0.6639], ["Si", 0.5796, 0.8896, 0.6369], ["O", 0.6658, 0.2551, 0.7683], ["O", 0.4677, 0.4819, 0.9666], ["Si", 0.0294, 0.9387, 0.7362], ["O", 0.1935, 0.6619, 0.9226], ["O", 0.6664, 0.8541, 0.6131], ["Si", 0.7167, 0.1816, 0.793], ["Si", 0.1607, 0.658, 0.8023], ["O", 0.8606, 0.2089, 0.9658], ["N", 0.5674, 0.8085, 0.8282], ["O", 0.8546, 0.5307, 0.7598], ["O", 0.5323, 0.0213, 0.9648], ["O", 0.6012, 0.5739, 0.8409], ["O", 0.8116, 0.5197, 0.8444], ["O", 0.0208, 0.5062, 0.9659], ["Si", 0.1701, 0.4106, 0.8368], ["O", 0.5677, 0.0388, 0.8029], ["O", 0.6855, 0.8298, 0.9622], ["N", 0.5962, 0.2361, 0.858], ["O", 0.3069, 0.6269, 0.6147], ["Si", 0.4987, 0.6422, 0.8452], ["O", 0.466, 0.8428, 0.9228], ["Ga", 0.7543, 0.5179, 0.9411], ["O", 0.8766, 0.8822, 0.9164], ["Si", 0.6989, 0.8091, 0.7219], ["Si", 0.6888, 0.4163, 0.7681], ["N", 0.1428, 0.8262, 0.9613], ["O", 0.4881, 0.5286, 0.6173], ["O", 0.1338, 0.2502, 0.8262], ["Si", 0.4722, 0.8981, 0.8229], ["O", 0.2922, 0.1266, 0.9676], ["O", 0.194, 0.8509, 0.6157], ["O", 0.8561, 0.3275, 0.8741], ["Si", 0.1663, 0.9952, 0.6773], ["O", 0.7974, 0.2961, 0.8186], ["O", 0.9802, 0.4963, 0.6143], ["O", 0.7181, 0.8778, 0.7523], ["O", 0.8412, 0.1555, 0.7814], ["N", 0.0263, 0.8221, 0.7618], ["N", 0.4319, 0.97, 0.8537], ["O", 0.1459, 0.3421, 0.9665], ["O", 0.5203, 0.3658, 0.6906], ["O", 0.1595, 0.0562, 0.9208], ["O", 0.3072, 0.9876, 0.6643], ["O", 0.9625, 0.0154, 0.6174], ["Si", 0.1401, 0.1028, 0.8333], ["O", 0.857, 0.1463, 0.7145], ["Si", 0.8354, 0.4896, 0.6275], ["O", 0.8306, 0.6332, 0.6159], ["O", 0.1158, 0.5037, 0.8181], ["Si", 0.5934, 0.0859, 0.8728], ["Si", 0.7263, 0.5715, 0.823], ["O", 0.0319, 0.0764, 0.749], ["Si", 0.89, 0.0969, 0.6351], ["N", 0.835, 0.6902, 0.9642], ["Ga", 0.9312, 0.705, 0.6936], ["Si", 0.3322, 0.1569, 0.912], ["Si", 0.6001, 0.4926, 0.7145], ["Si", 0.3474, 0.6822, 0.9325], ["O", 0.1831, 0.3061, 0.6154], ["O", 0.871, 0.836, 0.7153], ["O", 0.0705, 0.7358, 0.8129], ["Si", 0.7646, 0.7631, 0.9404], ["O", 0.821, 0.8807, 0.8634], ["O", 0.3704, 0.5528, 0.9215], ["O", 0.1569, 0.9914, 0.7117], ["O", 0.0081, 0.3632, 0.9202], ["O", 0.0211, 0.8477, 0.667], ["O", 0.3526, 0.1339, 0.6159], ["O", 0.6787, 0.3541, 0.9634], ["Ga", 0.8618, 0.074, 0.7509], ["Si", 0.7246, 0.0676, 0.6936], ["O", 0.4899, 0.736, 0.6537], ["O", 0.047, 0.981, 0.8099], ["Si", 0.1479, 0.992, 0.9526], ["O", 0.383, 0.0486, 0.9251], ["N", 0.4873, 0.9685, 0.6208], ["Si", 0.475, 0.4907, 0.9319], ["O", 0.6469, 0.4481, 0.7989], ["O", 0.4081, 0.3236, 0.9216], ["O", 0.7375, 0.0084, 0.6558], ["O", 0.0484, 0.677, 0.7173], ["O", 0.5888, 0.639, 0.7148], ["Si", 0.0067, 0.344, 0.9531], ["O", 0.8348, 0.4717, 0.6607], ["Si", 0.3936, 0.5798, 0.6371], ["O", 0.1178, 0.3893, 0.8695], ["O", 0.6397, 0.8956, 0.7014], ["O", 0.3385, 0.6742, 0.9667], ["Si", 0.5046, 0.0052, 0.931]]}, "definitions": "The barrier for holes is the channel's valence edge less the insulator's, and that for electrons is the insulator's conduction edge less the channel's. By our own rule, the glass's valence edge passes over one filled level for every 20 anions, which in oxides usually puts it 0.2 to 0.7 eV under the highest, and with nitrogen can put it further. Its conduction edge passes over up to as many empty levels that are spread over fewer than ten atoms.", "run_times": ["r²SCAN and HSE06 on the channel's crystal (8 atoms): 8 s on 16 vCPUs (Intel Xeon).", "melt, quench and vibrations of the glass with PET-MAD, 6 runs (117 atoms): 2,548 to 3,934 s each on 4 vCPUs (AMD EPYC).", "r²SCAN relaxation of the glass in the DFT code, 6 runs (117 atoms): 154 to 211 s each on 16 vCPUs (AMD EPYC).", "levels of the glass in the DFT code, once with HSE06 and twice with dielectric-dependent PBE0, 6 runs (117 atoms): 202 to 371 s each on 16 vCPUs (AMD EPYC).", "melt and quench of the insulator on the channel with PET-MAD, 10 runs (291 atoms): 1,149 to 1,743 s each on 16 vCPUs (AMD EPYC, Intel Xeon).", "r²SCAN relaxation of the stack in the DFT code, 10 runs (387 atoms): 165 to 654 s each on 16 vCPUs (AMD EPYC, Intel Xeon)."]}